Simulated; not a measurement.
{"material": "amorphous In₅₆Sn₂₄Zn₂₀ oxide", "nominal_atomic_percent": {"In": 22.22, "O": 60.32, "Sn": 9.52, "Zn": 7.94}, "how_its_cells_were_made": "The learned potential PET-MAD-S 1.6 cooled 6 melts of about 99 atoms (starting temperature 3500 to 3900 K) at 76 to 240 K/ps, with its pressure corrected to DFT's, to 45% of their starting temperature, and then to 300 K in a few ps. VASP, in r²SCAN+rVV10 without spin, then relaxed each glass's atoms and volume at 0 K. Springs kept the hot anions from pairing. So fast a quench leaves more disorder than a real glass has, and the composition may really crystallise or unmix.", "cell": "Number 2 of 6. One cell's values scatter about the glass's.", "atoms_in_the_cell": {"In": 22, "O": 61, "Sn": 10, "Zn": 8}, "structure": {"method": "A learned potential's quench, last relaxed in r²SCAN+rVV10 by our DFT code.", "cubic_cell_side_angstrom": 10.921, "positions_angstrom": {"In": [[10.27, 5.67, 4.9], [2.49, 3.96, 5.43], [3.71, 9.55, 10.89], [7.75, 10.9, 4.53], [1.12, 2.16, 7.84], [9.33, 3.13, 9.69], [6.0, 9.66, 7.64], [5.02, 2.09, 6.28], [6.73, 3.69, 0.37], [6.36, 9.14, 2.3], [6.45, 0.57, 10.23], [8.62, 8.05, 6.74], [9.33, 10.5, 9.06], [7.46, 3.22, 3.77], [8.48, 8.13, 10.76], [7.83, 4.54, 6.9], [2.11, 7.24, 5.55], [10.22, 8.29, 3.09], [2.46, 6.95, 2.42], [10.05, 5.25, 1.79], [7.08, 6.15, 2.54], [8.97, 0.58, 1.44]], "O": [[9.97, 7.29, 1.16], [2.02, 9.32, 5.47], [5.12, 6.23, 9.05], [5.34, 5.06, 1.37], [3.44, 2.74, 1.81], [10.08, 8.26, 5.23], [4.79, 8.41, 6.37], [10.08, 9.54, 7.4], [7.78, 4.83, 9.79], [10.89, 10.27, 3.74], [3.77, 7.66, 0.89], [9.02, 6.41, 3.41], [5.45, 10.66, 1.15], [1.55, 7.63, 7.55], [3.06, 0.01, 3.64], [4.6, 0.12, 6.54], [10.87, 4.14, 3.46], [5.87, 3.71, 7.34], [3.33, 4.62, 9.93], [0.45, 4.13, 8.57], [7.38, 9.56, 6.04], [6.95, 6.41, 6.51], [2.9, 0.29, 1.07], [2.93, 4.98, 3.57], [0.97, 1.79, 3.05], [8.85, 3.02, 7.73], [5.99, 4.94, 4.13], [7.55, 8.19, 8.67], [1.33, 8.76, 1.86], [9.52, 6.11, 7.12], [10.48, 1.31, 9.22], [8.01, 4.35, 1.97], [0.83, 6.37, 9.93], [10.16, 8.71, 9.77], [5.92, 2.42, 2.51], [8.1, 10.24, 10.87], [1.08, 5.45, 6.14], [10.89, 0.13, 0.99], [3.87, 5.67, 6.28], [4.04, 2.72, 4.55], [10.49, 3.84, 0.32], [7.44, 0.34, 8.32], [8.82, 1.69, 3.22], [0.87, 6.87, 3.79], [6.87, 7.57, 0.97], [1.58, 5.19, 1.35], [9.63, 0.8, 5.6], [6.96, 1.81, 5.39], [0.85, 2.7, 5.8], [5.07, 10.08, 9.44], [3.71, 7.67, 4.16], [8.31, 9.85, 2.77], [8.04, 2.0, 0.09], [1.3, 0.2, 7.18], [8.9, 3.92, 5.13], [3.19, 3.13, 7.33], [1.84, 9.72, 9.98], [1.87, 2.37, 10.03], [5.57, 10.52, 3.82], [5.41, 2.4, 10.28], [6.38, 7.65, 3.79]], "Sn": [[0.13, 10.14, 5.76], [4.43, 0.94, 2.47], [1.33, 4.44, 10.41], [4.57, 3.99, 2.97], [3.96, 9.79, 5.08], [0.39, 6.1, 8.0], [5.36, 6.77, 5.28], [4.29, 4.71, 8.08], [10.43, 2.33, 4.37], [1.38, 10.79, 2.42]], "Zn": [[8.23, 1.44, 6.93], [1.64, 3.55, 2.49], [1.34, 9.42, 8.19], [4.42, 6.14, 10.87], [0.66, 8.2, 0.04], [6.99, 6.39, 8.95], [1.09, 0.62, 10.43], [3.62, 2.55, 10.71]]}}, "density": {"method": "The volume that VASP's r²SCAN+rVV10 gave after the learned potential's quench.", "known_error": "It was 4% from the measured density (root mean square) in 45 oxide glasses and dense films.", "g_per_cm3": 6.64}, "thermal_conductivity": {"method": "Calculated by the harmonic theory of Allen and Feldman, in r²SCAN+rVV10 without spin, by our plane-wave PAW DFT code. That relaxed the cell's atoms again at its volume, to 0.003 eV/Å, and found its force constants by perturbation theory, at 500 eV and Γ. They were interpolated to 4×4×4 wavevectors, with the long-ranged forces of the Born charges. A mode's diffusivity sums its couplings to the others by the heat flux, and we gave that sum's delta function a Gaussian's standard deviation of 0.99 meV, which is four spacings of the lower half of the modes. The modes have Bose–Einstein statistics, and the structure is frozen at every temperature. Anharmonicity, the long free paths of sound waves, any electrons' heat and a film's interfaces are left out.", "known_error": "It usually reads low, and it failed its check on films. For about 55 bulk oxide glasses at room temperature, it gave a median 0.8 of the measured value, and 0.65 to 1.1 for eight in ten. About a quarter of those were measured as diffusivities, which we multiplied by our own heat capacities. For 19 oxide and nitride films the median was 0.8 too, but that range was 0.5 to 1.6, and it predicted the changes between one laboratory's films no better than assuming none. In–Zn and In–Ga–Zn oxides read 0.45 to 0.75, and no oxide of Hf or Zr could be checked. Other temperatures are nearly unchecked, and the cold values can be much lower still, as Si₃N₄'s was at 100 K.", "at_300_k_w_per_m_k": 0.805, "along_x_y_and_z_at_300_k_w_per_m_k": [0.771, 0.814, 0.832], "by_temperature_w_per_m_k": {"100 K": 0.453, "150 K": 0.594, "200 K": 0.692, "250 K": 0.759, "300 K": 0.805, "400 K": 0.861, "500 K": 0.892, "600 K": 0.909}}, "dielectric_response": {"method": "Perturbation theory in r²SCAN+rVV10 by our DFT code, on a shifted 2×2×2 mesh, with the ions' part from the harmonic modes at Γ. One soft mode can dominate that part in a cell.", "known_error": "These weren't themselves checked against measurements. In 356 oxide cells both constants were a median 2% above those of a method in VASP, whose static constant erred by about 25% against measured oxides. That one was 1.6 to 1.8 times too high for five of nine films with much La or Zr, and only 0.4 to 0.6 of the four highest measured constants, those of Nb₂O₅, SrTa₂O₆, LaLuO₃ and a bismuth borate.", "electronic_dielectric_constant": 4.45, "static_dielectric_constant": 15.0, "mean_born_charges_e": {"In": 3.29, "O": -2.13, "Sn": 4.01, "Zn": 2.17}}, "notes_on_the_results": {"remarks": ["1 of the 6 melts showed Bragg peaks at first, and ended amorphous only when cooled again, faster."]}, "run_times": ["r²SCAN+rVV10 relaxation, perturbation theory with a field and Allen–Feldman sums in our DFT code (101 atoms): 538 s on 16 vCPUs (AMD EPYC)."]}